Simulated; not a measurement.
{"formula": "SrBi6O4(PO4)4", "space_group": "P-1", "property": "point defect", "of": {"defect": "La on Sr's site"}, "method": {"name": "r²SCAN supercell at one k-point, searched from several starting structures in PBEsol, corrected for its size, and set against HSE06's band edges", "program": "VASP 6.6.1, with our DFT code for the band edges and the permittivity, and pydefect 0.10.1 for the correction", "known_error": "Twenty donors' levels were 0.15 eV from measured ones on average, but the seven deeper than 0.1 eV were 0.4 off and the worst 1.4; formation energies were 0.5 eV off for Schottky and Frenkel pairs, nearly all in halides, and a like calculation of neutral oxygen vacancies was 0.8 eV off."}, "notes": ["Charges from +1 to −1 were calculated, in a supercell of 93 atoms whose images lie 10.1 Å apart. There, at one mean-value k-point, away from Γ, VASP relaxed eleven defect structures with PBEsol, and then, with r²SCAN, the best at each charge that the defect held. A relaxation stops, often at its first step in the second functional, once it is predicted to gain under 4 meV more in the first or 8 meV in the second, and that gain is counted. One that runs out of steps may have up to 50 meV left. The size correction (after Kumagai and Oba) uses a static permittivity of 17 to 58 by axis.", "Where La has a partly filled d or f shell, its levels are less sure, since r²SCAN misplaces such a shell.", "The remaining notes are on the crystal's structure and ground state.", "With spin–orbit coupling a gap in r²SCAN is usually too narrow, so it needn't be nearer the real one than the gap without."], "caution": "Some of these results are doubtful; see the notes after them.", "values": {"host_band_gap_eV": 4.93, "stable_charges": [1, 0, -1], "transition_levels": [{"charges": "+1/0", "above_valence_band_eV": 3.99, "below_conduction_band_eV": 0.94, "kind": "electron localised at the defect"}, {"charges": "0/-1", "above_valence_band_eV": null, "below_conduction_band_eV": null}], "formation_energy_with_fermi_level_at_valence_band_top_eV": {"+1": -3.43, "0": 0.56, "-1": 4.88}, "formation_energy_with_fermi_level_in_mid_gap_eV": -0.96, "growth_for_these_energies": {"favours_the_defect": "most", "chemical_potentials_from_elements_at_0_K_eV": {"La": -7.26, "Sr": -6.31}, "in_equilibrium_with": ["elemental Bi", "solid Bi₃O₃(PO₄) (structure by analogy)", "solid BiPO₄ from the Materials Project", "solid LaPO₄ from the Materials Project"]}, "unpaired_electrons": {"+1": 0, "0": 1, "-1": 0}, "capture_of_a_carrier": {"charge_before": 0, "captures": "hole", "zero_phonon_line_eV": 3.99, "relaxation_energy_eV": 1.2, "mean_phonon_energy_meV": 50, "huang_rhys_factor": 24.2, "classical_barrier_to_nonradiative_capture_eV": 1.61, "emission_peak_if_radiative_eV": 2.79, "emission_width_at_300_K_eV": 0.67}}, "structure": {"cell": {"a": 6.979, "b": 7.625, "c": 9.215, "alpha": 107.25, "beta": 93.22, "gamma": 112.18}, "sites": [["Sr", "1a", 0, 0, 0], ["Bi", "2i", 0.1941, 0.6954, 0.6731], ["Bi", "2i", 0.3322, 0.1262, 0.5102], ["Bi", "2i", 0.4352, 0.7892, 0.0837], ["P", "2i", 0.0475, 0.2684, 0.7581], ["P", "2i", 0.3456, 0.3982, 0.2576], ["O", "2i", 0.0477, 0.7891, 0.4142], ["O", "2i", 0.1228, 0.8269, 0.1556], ["O", "2i", 0.1288, 0.261, 0.2782], ["O", "2i", 0.1493, 0.5005, 0.8333], ["O", "2i", 0.2123, 0.1779, 0.76], ["O", "2i", 0.3226, 0.9057, 0.9011], ["O", "2i", 0.353, 0.3261, 0.0844], ["O", "2i", 0.3737, 0.6196, 0.314], ["O", "2i", 0.4449, 0.9702, 0.6343], ["O", "2i", 0.4805, 0.6218, 0.6457]], "relaxed_in": "r²SCAN", "starting_structure": "a measured one from the Crystallography Open Database"}, "ground_state": {"method": "r²SCAN", "program": "our DFT code", "energy_above_hull_meV_per_atom": 0, "magnetic_order": "none"}, "notes_on_the_results": {"notes": ["Aligned by the mean electrostatic potential, HSE06's valence-band top lies 0.61 eV below r²SCAN's, and its conduction-band bottom 0.21 eV above r²SCAN's, whose gap is 4.11 eV with the supercell's settings. These values leave out spin–orbit coupling, which narrows the ground state's gap by 0.55 eV. Unless it is said below, a deep level stays put while those edges move, so its depth changes by that edge's shift.", "At the level (+1/0) the electron is localised on a pair of Bi that were 3.71 Å apart. Its energy is taken from the orbital that it fills, in the distorted cell with that orbital empty, since r²SCAN would spread it out, and moves with the conduction-band bottom from r²SCAN to HSE06. The level (0/−1) isn't settled, since if the localised electron comes out too deep, it comes out too near the conduction band. The crossing (+1/−1) doesn't depend on that, and lies 4.15 eV above the valence-band top.", "At a charge of +1, it has 8 O at 2.49 to 2.66 Å, where Sr had 8 O at 2.52 to 2.74 Å. At a charge of −1, it has 8 O at 2.31 to 2.75 Å, where Sr had 8 O at 2.52 to 2.74 Å. At a charge of 0 the defect has the localised electron. It is shared by two Bi, which close from 3.71 to 3.42 Å and hold 37% and 24% of its orbital.", "At a charge of 0 the defect can capture a hole from the valence-band top, which frees 3.99 eV. The atoms then move, by 5.4 amu^½ Å in mass-weighted distance, and give 1.20 eV to phonons, so the emission peaks at 2.79 eV. Of that relaxation, 0.35 eV is the correction for the cell's size, mostly for the ions' polarisation beyond it. The motion and its forces are only those within the cell. By the forces that set off that motion, the phonons' mean energy is 50 meV, and so the Huang–Rhys factor is 24. That makes the band 0.58 eV wide at half its height in the cold, and 0.67 eV at 300 K. The two states' parabolas cross 1.6 eV up, which is the classical barrier to capture without light. Any error in HSE06's gap passes into these energies. Stiff modes rule the phonons' mean energy, so the Huang–Rhys factor is a lower bound. The hole is taken from its band's edge, though by this method it first traps itself in this crystal, by 0.52 eV, which would lower the zero-phonon line by as much. In our tests in GaN, this method's emission peaks were 0.15 to 0.9 eV too low.", "By this method an electron also traps itself in the perfect crystal, by 0.78 eV, so no more than the rest of its depth binds it to the defect.", "These numbers aren't settled, and are only for information. Counted from the valence-band top, the runs put the level (0/−1) at 4.32 eV.", "O₂ is taken as no richer than at 1000 K and 1 bar, and all else is at 0 K. With the Fermi level less than 3.43 eV above the valence-band top, or less than 0.05 eV below the conduction-band bottom, its energy is below zero, so it would form until it had pushed the Fermi level back.", "The charge 0 is stable by only 0.16 eV, which is within this method's error, so it may not be stable at all. Only the nearest neighbours are listed, so longer bonds may be left out. In such a compound of Bi, HSE06's gap may be too wide as well as too narrow, and the levels' depths err with it. The edges' error also passes into the formation energies of charged states, and of those with a shallow or localised carrier.", "The remaining notes are on the crystal's structure and ground state.", "Without spin–orbit coupling, a wide gap in r²SCAN of an oxide of Bi is typically within about 10% of the measured edge of absorption."]}, "run_times": {"this_property": ["Our DFT code, r²SCAN single point (31 atoms, 24 k-points): 7 s on 16 vCPUs (AMD EPYC).", "Our DFT code, HSE06 single point with band energies (31 atoms, 18 k-points, bands at 4 k-points): 3.6 min on 16 vCPUs (AMD EPYC).", "Our DFT code, r²SCAN single point with band energies (31 atoms, 60 k-points, bands at 4 k-points): 19 s on 16 vCPUs (AMD EPYC).", "Our DFT code, r²SCAN DFPT Γ-point phonons, permittivity and Born charges with their ground state (31 atoms, 24 k-points, further k-points of its own for the field's response): 2.0 min on 16 vCPUs (AMD EPYC).", "pydefect, finite-size charge corrections, 17 runs: 2 to 5 s each on 4 vCPUs (AMD EPYC), summing to 44 s.", "Its runs, timed or not, include those on the perfect crystal, and any on an element, but not those behind its hull of competing phases."]}}